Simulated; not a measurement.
{"formula": "Ca10Ge16B6O51", "space_group": "Pba2", "property": "relaxed structure and ground state", "method": {"name": "r²SCAN+rVV10", "program": "dft", "in_general": "The crystal is relaxed with density functional theory in a plane-wave PAW code, using r²SCAN+rVV10, with spin. That is r²SCAN, a meta-GGA functional, with the nonlocal rVV10 term for dispersion forces. DFT starts from a learned potential's guess (PET-MAD or PET-OMat) where that lies near the starting structure, and from the starting structure too where the guess goes far. A few collinear magnetic orders are tried wherever a moment survives, and the relaxation keeps the starting symmetry unless such an order lowers it. All this is at 0 K, for perfectly ordered crystals, without zero-point energy, spin–orbit coupling or a Hubbard U."}, "structure": {"cell": {"a": 15.069, "b": 26.29, "c": 4.706}, "sites": [["Ca", "4c", 0.0064, 0.0987, -0.0005], ["Ca", "4c", 0.1162, 0.7958, 0.0127], ["Ca", "4c", 0.1385, 0.6461, 1], ["Ca", "4c", 0.1466, 0.2234, 0.0143], ["Ca", "4c", 0.2457, 0.9246, 0.0312], ["Ge", "4c", 0.0091, 0.7155, 0.5136], ["Ge", "4c", 0.0411, 0.4226, 0.5219], ["Ge", "4c", 0.0804, 0.3463, 0.0217], ["Ge", "4c", 0.1072, 0.9942, 0.5133], ["Ge", "4c", 0.1469, 0.5252, 0.5183], ["Ge", "4c", 0.1885, 0.1295, 0.5203], ["Ge", "4c", 0.2153, 0.0494, 0.0205], ["Ge", "4c", 0.2146, 0.3232, 0.5256], ["B", "4c", 0.0196, 0.1782, 0.4799], ["B", "4c", 0.1239, 0.8812, 0.4895], ["B", "4c", 0.2008, 0.7229, 0.5529], ["O", "2a", 0, 0, 0.6807], ["O", "4c", 0.0013, 0.3823, 0.7912], ["O", "4c", 0.0059, 0.2285, 0.323], ["O", "4c", 0.0178, 0.6676, 0.257], ["O", "4c", 0.0251, 0.1812, 0.7741], ["O", "4c", 0.0501, 0.854, 0.3605], ["O", "4c", 0.0565, 0.5555, 0.3529], ["O", "4c", 0.0679, 0.2888, 0.7884], ["O", "4c", 0.103, 0.1581, 0.3297], ["O", "4c", 0.1065, 0.47, 0.6891], ["O", "4c", 0.1117, 0.4011, 0.2508], ["O", "4c", 0.1109, 0.7185, 0.699], ["O", "4c", 0.1111, 0.0414, 0.2494], ["O", "4c", 0.116, 0.9349, 0.3431], ["O", "4c", 0.1295, 0.8822, 0.7835], ["O", "4c", 0.1443, 0.0912, 0.7892], ["O", "4c", 0.1466, 0.3014, 0.2526], ["O", "4c", 0.1761, 0.3644, 0.7896], ["O", "4c", 0.1849, 0.9937, 0.7906], ["O", "4c", 0.1869, 0.5656, 0.7872], ["O", "4c", 0.2008, 0.7226, 0.2602], ["O", "4c", 0.2038, 0.8576, 0.3396], ["O", "4c", 0.2213, 0.5042, 0.2534], ["O", "4c", 0.2394, 0.77, 0.6996], ["O", "4c", 0.245, 0.6033, 0.2535], ["O", "4c", 0.2474, 0.1784, 0.6964]], "relaxed_in": "r²SCAN+rVV10", "starting_structure": "a measured one from the Crystallography Open Database", "before_relaxation": {"space_group": "Pba2", "cell": {"a": 15.119, "b": 26.338, "c": 4.714}, "sites": [["Ca", "4c", 0.0071, 0.0986, 0], ["Ca", "4c", 0.1161, 0.7956, 0.0095], ["Ca", "4c", 0.138, 0.6457, 0.9988], ["Ca", "4c", 0.1468, 0.2235, 0.0119], ["Ca", "4c", 0.2459, 0.9247, 0.0261], ["Ge", "4c", 0.0088, 0.7155, 0.5107], ["Ge", "4c", 0.0412, 0.4223, 0.517], ["Ge", "4c", 0.0807, 0.3461, 0.018], ["Ge", "4c", 0.1074, 0.9942, 0.511], ["Ge", "4c", 0.147, 0.5252, 0.5138], ["Ge", "4c", 0.1885, 0.1293, 0.5162], ["Ge", "4c", 0.2154, 0.0493, 0.0168], ["Ge", "4c", 0.2147, 0.3232, 0.5212], ["B", "4c", 0.0198, 0.1785, 0.4807], ["B", "4c", 0.1249, 0.8808, 0.4898], ["B", "4c", 0.2007, 0.7227, 0.5388], ["O", "2a", 0, 0, 0.6728], ["O", "4c", 0.0018, 0.3822, 0.7872], ["O", "4c", 0.0064, 0.2285, 0.3211], ["O", "4c", 0.0176, 0.6677, 0.2529], ["O", "4c", 0.0253, 0.1812, 0.7718], ["O", "4c", 0.0499, 0.854, 0.3587], ["O", "4c", 0.057, 0.5561, 0.3537], ["O", "4c", 0.0675, 0.2891, 0.7823], ["O", "4c", 0.1031, 0.158, 0.3273], ["O", "4c", 0.1071, 0.47, 0.6805], ["O", "4c", 0.1112, 0.4007, 0.2461], ["O", "4c", 0.1114, 0.7183, 0.6914], ["O", "4c", 0.1118, 0.0413, 0.2458], ["O", "4c", 0.1161, 0.9351, 0.3399], ["O", "4c", 0.1291, 0.8822, 0.7827], ["O", "4c", 0.1448, 0.0909, 0.7845], ["O", "4c", 0.1466, 0.3016, 0.2507], ["O", "4c", 0.1763, 0.3639, 0.7859], ["O", "4c", 0.1844, 0.9942, 0.7861], ["O", "4c", 0.1877, 0.5651, 0.7825], ["O", "4c", 0.2009, 0.7224, 0.2555], ["O", "4c", 0.2032, 0.8576, 0.3379], ["O", "4c", 0.2208, 0.5046, 0.2487], ["O", "4c", 0.2399, 0.7699, 0.6934], ["O", "4c", 0.2451, 0.6028, 0.2493], ["O", "4c", 0.2478, 0.1779, 0.6922]]}}, "values": {"volume_Å3_per_atom": 11.23, "density_g_per_cm3": 4.35, "formation_energy_eV_per_atom": -2.488, "cohesive_energy_eV_per_atom": 5.74, "band_gap_eV": 3.81, "least_direct_gap_eV": 3.87, "magnetic_order": "none"}, "measured": ["The calculation began from the structure of COD 4326211 (Inorganic Chemistry, 2011, doi:10.1021/ic2008254)."], "notes_on_the_results": {"notes": ["Relaxed Ca₁₀Ge₁₆B₆O₅₁: space group Pba2, 166 atoms in the primitive cell, 11.23 Å³ per atom, 4.35 g/cm³", "Neighbours: Ca1 and Ca3 have 8 O (7 at 2.26 to 2.64 and 1 at 3.00 to 3.16 Å) [more O from 3.36 Å]. Ca2 has 8 O at 2.43 to 2.60 Å. Ca4 has 8 O at 2.34 to 2.58 Å. Ca5 has 8 O (7 at 2.28 to 2.46 and 1 at 3.00 Å). Ge1, Ge2, Ge4, Ge5, Ge6 and Ge8 have 4 O at 1.74 to 1.80 Å [GeO₄ tetrahedron, angles 102 to 123°]. Ge3 and Ge7 have 6 O at 1.86 to 1.92 Å [GeO₆ octahedron, angles 83 to 96°]. B1, B2 and B3 have 4 O at 1.38 to 1.58 Å. O1 has 2 Ge at 1.80 Å (128° apart) and 2 Ca at 3.00 Å. O2, O4, O8, O11, O13, O16, O17, O18, O19, O20, O23 and O25 have 2 Ge at 1.74 to 1.92 Å (119 to 126° apart) and 1 Ca at 2.26 to 2.48 Å. O3, O9, O12, O14, O22, O24 and O26 have 1 B at 1.52 to 1.58 Å, 1 Ge at 1.74 to 1.77 Å (B–O–Ge 120 to 127°) and 2 Ca at 2.36 to 2.64 Å. O5, O15 and O21 have 1 B at 1.38 to 1.39 Å and 3 Ca at 2.34 to 2.58 Å. O6 has 2 B at 1.45 and 1.46 Å (132° apart) and 2 Ca at 2.27 and 2.45 Å. O7 and O10 have 2 Ge at 1.76 to 1.77 Å (125 to 126° apart) and 1 Ca at 3.00 to 3.16 Å. The shortest Ca–B distance is 3.05 Å, Ge–Ge 3.13 Å, Ca–Ge 3.31 Å and Ca–Ca 3.33 Å.", "Formation energy: −2.488 eV per atom, from fcc Ca (space group Fm-3m), Ge (space group Fd-3m), α-rhombohedral B (space group R-3m) and O₂ molecules.", "Magnetism: no moments survive from a start with parallel spins.", "Band gap (r²SCAN+rVV10): 3.81 eV, indirect, from the zone-boundary point k = (0, 0, 0.5) to Γ. The least direct gap is 3.87 eV, at Γ. Here k is in the reciprocal axes of the conventional cell."]}, "run_times": {"this_calculation": ["The learned potential PET-MAD, first guess at the structure, which DFT may not use (166 atoms): 63 s on 4 vCPUs (Intel Xeon).", "r²SCAN+rVV10 single point, 2 runs (166 atoms): 2.2 min (24 k-points) and 2.8 min (8 k-points, spin-polarised) on 16 vCPUs (AMD EPYC).", "r²SCAN+rVV10 relaxation (166 atoms, 8 k-points, 5 steps): 2.4 min on 16 vCPUs (AMD EPYC).", "r²SCAN+rVV10 single point with band energies, 2 runs (166 atoms, 8 k-points): 5.0 min (bands at 15 k-points) and 8.8 min (bands at 52 k-points) on 16 vCPUs.", "Together these used 5.7 vCPU-hours."]}}